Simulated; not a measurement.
{"formula": "Sr6CdSn(BO3)6", "space_group": "R-3", "property": "dielectric response", "method": {"name": "r²SCAN perturbation theory, at 0 K", "program": "dft", "known_error": "In our tests against measurements, in r²SCAN, electronic permittivities of main-group and closed-shell compounds were typically 4% too high (65 crystals), and static ones under 20 were 4% off (85, mostly measured at room temperature)."}, "notes": ["The indices and the reflectance, at normal incidence, hold well below the gap and above the vibrations, and the polarisability is by Clausius and Mossotti's relation. A single permittivity is a mean over directions, and the single index and the reflectance follow from the mean electronic permittivity. The principal indices are listed lowest first, and the birefringence is their spread.", "Tensors have x along a and y in the plane of a and b, and a Born tensor is that of the atom at its site's listed position, with a row for each direction of the field. An element's sites are numbered in the structure's order.", "The listed frequencies are harmonic, at Γ and transverse, with each degenerate set given once. Stability away from Γ wasn't calculated.", "The values leave out spin–orbit coupling.", "The remaining notes are on the crystal's structure and ground state.", "The gap in r²SCAN is typically 20 to 30% too narrow, by our tests."], "values": {"static_permittivity": 10.8, "electronic_permittivity": 3.08, "ionic_permittivity": 7.71, "refractive_index": 1.76, "principal_refractive_indices": [1.748, 1.748, 1.771], "birefringence": 0.023, "reflectance_below_the_gap": 0.075, "electronic_polarisability_Å3_per_formula_unit": 39.0, "static_permittivity_tensor": [[10.8, 0, 0], [0, 10.8, 0], [0, 0, 10.8]], "electronic_permittivity_tensor": [[3.06, 0, 0], [0, 3.06, 0], [0, 0, 3.13]], "born_charges_e": [{"site": "Sr", "mean": 2.51, "tensor": [[2.57, 0.23, 0.11], [0.18, 2.55, 0.03], [0.15, -0.05, 2.4]]}, {"site": "Cd", "mean": 2.35, "tensor": [[2.16, -0.11, 0], [0.11, 2.16, 0], [0, 0, 2.73]]}, {"site": "Sn", "mean": 4.01, "tensor": [[3.85, -0.06, 0], [0.06, 3.85, 0], [0, 0, 4.32]]}, {"site": "B", "mean": 2.05, "tensor": [[2.17, -0.77, -0.15], [-0.84, 1.37, -0.68], [-0.43, -0.41, 2.61]]}, {"site": "O1", "mean": -1.88, "tensor": [[-2.1, 0.42, -0.25], [0.59, -1.85, 0.36], [-0.22, 0.25, -1.7]]}, {"site": "O2", "mean": -1.85, "tensor": [[-1.94, -0.18, -0.2], [-0.22, -1.74, -0.18], [-0.29, -0.22, -1.88]]}, {"site": "O3", "mean": -1.89, "tensor": [[-1.46, 0.11, -0.06], [0.06, -1.6, 0.57], [0.03, 0.47, -2.61]]}], "infrared_active_frequencies_cm-1": [84, 86, 107, 113, 135, 137, 154, 171, 189, 208, 215, 225, 238, 252, 266, 276, 311, 329, 376, 376, 580, 583, 624, 638, 728, 735, 927, 940, 1175, 1218, 1309, 1336], "permittivity_that_each_adds": [1.15, 0.48, 0.1, 0.23, 0.72, 0.2, 0.16, 0.1, 1.27, 0.0, 0.67, 0.67, 0.4, 0.42, 0.04, 0.22, 0.03, 0.01, 0.12, 0.15, 0.02, 0.0, 0.0, 0.01, 0.09, 0.01, 0.01, 0.0, 0.21, 0.04, 0.16, 0.0], "other_optical_frequencies_cm-1": [94, 95, 104, 133, 145, 147, 165, 179, 203, 207, 239, 244, 258, 270, 284, 321, 363, 368, 579, 582, 622, 627, 745, 748, 929, 947, 1164, 1273, 1318, 1329], "highest_polar_longitudinal_frequency_cm-1": 1367}, "structure": {"cell": {"a": 12.254, "c": 9.199}, "sites": [["Sr", "18f", 0.0324, 0.4661, 0.3078], ["Cd", "3a", 0, 0, 0], ["Sn", "3b", 0, 0, 0.5], ["B", "18f", 0.0573, 0.1916, 0.2392], ["O", "18f", 0.0105, 0.264, 0.1868], ["O", "18f", 0.0285, 0.8677, 0.1591], ["O", "18f", 0.0371, 0.1591, 0.3874]], "relaxed_in": "r²SCAN", "starting_structure": "a calculated one from the Materials Cloud three-dimensional crystals database, as copied in the data set Massive Atomic Diversity"}, "ground_state": {"method": "r²SCAN", "program": "dft", "energy_above_hull_meV_per_atom": 0, "magnetic_order": "none"}, "notes_on_the_results": {"notes": ["Of the 7.71 that the ions add to the mean permittivity, 1.27 comes from the vibration at 189 cm⁻¹ (kinetic energy 55% O and 35% Sr), 1.15 from that at 84 cm⁻¹ (71% Sr and 15% Cd) and 0.72 from that at 135 cm⁻¹ (50% Sr, 21% Sn, 17% O and 10% Cd). The polar vibrations' mean frequency, weighted by what each adds and taken over inverse squares, is 139 cm⁻¹.", "The lowest optical vibration's kinetic energy is 71% Sr and 15% Cd, and the highest one's 73% B and 27% O.", "The structure's symmetry forbids piezoelectricity."]}, "run_times": {"this_property": ["r²SCAN DFPT Γ-point phonons, permittivity and Born charges with their ground state (32 atoms, 3×3×3 k-mesh, further k-points of its own for the field's response): 30 s on 16 vCPUs (AMD EPYC)."]}}